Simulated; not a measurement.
{"formula": "RbBeCl3", "space_group": "C2/m", "property": "relaxed structure and formation energy", "method": {"name": "r²SCAN+rVV10", "program": "dft"}, "notes": ["A learned potential took the relaxation's first steps, and DFT finished it. No distortion of lower symmetry was looked for, except any that an order of spins or orbitals brings, so the crystal may be unstable against one.", "The hull is built from a list of measured and predicted phases of these elements, in the same method. Most of those were relaxed by a learned potential and then loosely by DFT, which in a few left the potential's cell as it was.", "A label such as Cl1 counts that element's sites, in the structure's order.", "The formation energy is relative to bcc Rb, hcp Be and Cl₂ molecules.", "Our list of phases has no other structure of this formula, so none was compared.", "The gap of a halide in r²SCAN+rVV10 is typically 25 to 35% too narrow, by our tests."], "values": {"formation_energy_eV_per_atom": -2.015, "energy_above_hull_meV_per_atom": 0, "cohesive_energy_eV_per_atom": 3.75, "band_gap_eV": 6.52, "gap_is_direct": false, "least_direct_gap_eV": 6.62, "density_g_per_cm3": 2.67, "volume_Å3_per_atom": 24.95, "magnetic_order": "none", "dimensions_of_bonding": 3, "is_polar": false, "nearest_neighbours_Å": {"Be–Cl": 1.98, "Rb–Cl": 3.33}, "neighbours": {"Rb": "10 Cl at 3.33 to 3.66 Å", "Be": "4 Cl (2 at 1.98 and 2 at 2.08 Å) [BeCl₄ tetrahedron, angles 97 to 113°]", "Cl1": "2 Be at 2.08 Å (83° apart) and 2 Rb at 3.44 and 3.65 Å", "Cl2": "1 Be at 1.98 Å and 4 Rb at 3.33 to 3.66 Å"}, "shortest_distances_of_other_pairs_Å": {"Be–Be": 2.76, "Rb–Be": 3.87}, "lowest_mixture_of_other_formulas": [{"formula": "Rb2BeCl4", "space_group": "Pnma", "share_of_atoms": 0.7, "formation_energy_eV_per_atom": -2.14, "structure_is_by_analogy": true}, {"formula": "BeCl2", "space_group": "I4_1/acd", "share_of_atoms": 0.3, "formation_energy_eV_per_atom": -1.707, "structure_is_from": "the Materials Project"}], "energy_above_that_mixture_meV_per_atom": -5}, "structure": {"cell": {"a": 10.806, "b": 8.805, "c": 5.244, "beta": 91.04}, "sites": [["Rb", "4i", 0.1772, 0, 0.7249], ["Be", "4g", 0, 0.3435, 0], ["Cl", "4i", 0.3981, 0, 0.2066], ["Cl", "8j", 0.1088, 0.2191, 0.2242]], "relaxed_in": "r²SCAN+rVV10", "before_relaxation": {"source": "a calculated one from the Open Quantum Materials Database", "space_group": "C2/m", "cell": {"a": 11.362, "b": 8.781, "c": 5.456, "beta": 94.53}, "sites": [["Rb", "4i", 0.1763, 0, 0.737], ["Be", "4g", 0, 0.3439, 0], ["Cl", "4i", 0.4057, 0, 0.1945], ["Cl", "8j", 0.1086, 0.2186, 0.2205]]}}, "notes_on_the_results": {"notes": ["Through its 4 Cl, Be shares an edge with 1 Be. That count leaves out Rb.", "No moments survive from a start with parallel spins.", "The band gap is indirect, from a point near k = (0, 0.4, 0.5) to Γ. The least direct gap lies at Γ. Here k is in the reciprocal axes of the conventional cell."], "on_the_method": {"known_error": "On compounds with a large volume per atom in our tests, it missed measured formation enthalpies by 0.06 eV per atom and volumes by 1.7% on average. Its competing phases and elements may have used any of our builds. Put on one zero, their energies agreed within 0.13 meV per atom in nine of ten, but about one magnetic run in fifty ended in another state."}}, "run_times": {"relaxation_and_ground_state": ["The learned potential PET-MAD, first guess at the structure, which DFT may not use (10 atoms): 12 s on 4 vCPUs (AMD EPYC).", "r²SCAN+rVV10 single point, 2 runs (10 atoms): 17 s (147 k-points) and 19 s (45 k-points, spin-polarised) on 4 vCPUs (Intel Xeon).", "r²SCAN+rVV10 relaxation (10 atoms, 45 k-points, 6 steps): 9 s on 16 vCPUs (Intel Xeon).", "r²SCAN+rVV10 single point with band energies (10 atoms, 48 k-points, bands at 92 k-points): 8 s on 16 vCPUs (Intel Xeon).", "r²SCAN+rVV10 single point with band energies (10 atoms, 48 k-points, bands at 24 k-points): 15 s on 4 vCPUs (Intel Xeon).", "Together these used 8.7 vCPU-minutes."]}}